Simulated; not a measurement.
{"formula": "PaPdGeH", "space_group": "P3m1", "property": "refractive index and optical absorption", "method": {"name": "r²SCAN by independent particles, moved to HSE06's gap, without excitons, local fields, phonons or spin–orbit coupling", "program": "dft", "known_error": "In our tests on 54 crystals with direct gaps over 1.2 eV, it missed the refractive index measured below the gap by 3% on average, while Abbe numbers were about a quarter too high, and absorption near the edge was often only half the measured."}, "notes": ["If p, d or f levels of Pa form a band edge, spin–orbit coupling mixes them, which can brighten a weak or forbidden transition, though not one that parity forbids. r²SCAN misplaces the f levels of Pa, so the transitions from or to them are unreliable.", "The onsets share the error of HSE06's gap. In our three tests on gaps that end in an empty f level, HSE06 without spin–orbit coupling lay 0 to 1.1 eV above the measured optical gap.", "Coordinates of k are in the reciprocal axes of the conventional cell.", "The remaining notes are on the crystal's structure and ground state.", "Few compounds of Pa have been made, so a missing competing phase is likelier than usual.", "The ground state's two gaps alone don't show whether spin–orbit coupling has inverted the bands."], "caution": "Some of these results are doubtful; see the notes after them.", "structure": {"cell": {"a": 4.244, "c": 4.003}, "sites": [["Pa", "1a", 0, 0, 0], ["Pd", "1b", "1/3", "2/3", 0.4371], ["Ge", "1c", "2/3", "1/3", 0.5531], ["H", "1b", "1/3", "2/3", 0.9953]], "relaxed_in": "r²SCAN", "starting_structure": "a calculated one from the Alexandria database"}, "values": {"refractive_index_at_long_wavelengths": 6.21, "electronic_permittivity": 38.5, "refractive_index_at_589_nm": 3.66, "refractive_index_at_589_nm_by_polarisation": {"across c": 3.72, "along c": 3.54}, "birefringence_at_long_wavelengths": 1.195, "birefringence_at_589_nm": 0.185, "abbe_number": null, "onset_of_direct_absorption_at_1_per_μm_eV": 0.58, "onset_above_band_gap_eV": 0.23, "onset_of_direct_absorption_at_10_per_μm_eV": 0.61, "direct_absorption_at_589_nm_per_μm": 74, "efficiency_of_an_ideal_solar_cell_0.5_μm_thick_by_direct_absorption_percent": 6.7}, "ground_state": {"method": "r²SCAN", "program": "dft", "energy_above_hull_meV_per_atom": 0, "magnetic_order": "none"}, "notes_on_the_results": {"notes": ["Every transition is moved up by 0.19 eV, which makes the least direct gap 0.58 eV, as in HSE06. The band gap in HSE06 is 0.35 eV, and without phonons nothing is absorbed between the two.", "The transition across r²SCAN's least direct gap, at a point near k = (0.34, 0, 0.06), is weak: its Kane energy 2|p|²/m is 0.08 eV, as a mean over polarisations (0.04 across c and 0.17 along c). No transition at that point up to 3.0 eV higher has a mean Kane energy of 1 eV. But absorption is strong just above that gap, so the transition across the least direct gap doesn't describe the edge.", "Up to 8 eV, the mean ε₂, smoothed by 0.1 eV, has peaks of 37 at 0.8 eV, 32 at 1.7 eV and 13 at 4.7 eV.", "Light of 589 nm lies above the direct gap, so the index there is the real part of a complex one, which we haven't tested and which can change fast with the wavelength. The mean index doesn't rise from 656 nm to 486, where it is 4.60 and 2.83, so it has no Abbe number.", "Sunlight (AM1.5G) offers 67.8 mA/cm² above the band gap of 0.35 eV, of which a film 500 nm thick on a mirror, with no reflection at its front, absorbs 63.3 by direct transitions. With only the radiative loss of a perfect absorber with that gap, a film's efficiency would be 6.7%.", "Spin–orbit coupling, which is left out, narrows the least direct gap by 0.11 eV, and may move the onsets by as much. A solar cell's efficiency could be far from this one.", "Spin–orbit coupling may invert these bands, which would make this spectrum's edge false.", "The remaining notes are on the crystal's structure and ground state.", "In r²SCAN, a gap as narrow as this crystal's is often half the real one, or less."]}, "run_times": {"this_property": ["HSE06 single point with band energies, 3 runs (4 atoms, 336 k-points): from 1.7 min (bands at 12 k-points) to 2.4 min (bands at 11 k-points) on 16 vCPUs (Intel Xeon), summing to 6.4 min.", "HSE06 single point (4 atoms, 336 k-points): 26 s on 16 vCPUs (Intel Xeon).", "r²SCAN single point with independent-particle optics (4 atoms, 675 k-points, 54 bands, k·p interpolation between the k-points): 38 s on 4 vCPUs (Intel Xeon).", "r²SCAN single point with independent-particle optics (4 atoms, 675 k-points, 1 k-point for the optics, 23 empty bands): 21 s on 4 vCPUs (Intel Xeon).", "Together these used 1.9 vCPU-hours."]}}